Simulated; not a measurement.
{"formula": "Ga7AlAs8", "space_group": "F-43m", "property": "surface energy and band edges", "of": {"face": "(3 1 1)", "terminations": ["4 As, with Ga3Al at 0.43 Å beneath it as cut", "4 Ga, with 4 As at 0.43 Å beneath it as cut"]}, "method": {"name": "r²SCAN on a slab", "program": "dft"}, "notes": ["The cut breaks 10.3 Ga–As (2.45 to 2.46 Å) and 0.9 Al–As (2.45 Å) bonds per nm², for the two new faces together.", "The slab's two sides differ, so its energy and stress are their means, and any pair of numbers is in the order of the terminations.", "The slab is bare and stoichiometric. A learned potential (PET-OMat) chose its cut."], "caution": "Some of these results are doubtful; see the notes after them.", "structure": {"cell": {"a": 11.337}, "sites": [["Ga", "4a", 0, 0, 0], ["Ga", "24g", 0.0002, 0.25, 0.25], ["Al", "4b", 0.5, 0.5, 0.5], ["As", "16e", 0.3751, 0.3751, 0.3751], ["As", "16e", 0.875, 0.875, 0.875]], "relaxed_in": "r²SCAN", "starting_structure": "an ordered model of a disordered alloy, made by putting other elements into a structure from the Materials Project or the Crystallography Open Database and relaxing it with the learned potential PET-OMat", "slab": {"atoms": 80, "thickness_A": 17.1, "surface_cell": {"a": 8.02, "b": 13.89, "gamma": 106.8}}}, "values": {"mean_surface_energy_J_per_m2": null, "ionisation_energy_eV": null, "electron_affinity_eV": null}, "ground_state": {"method": "r²SCAN", "program": "dft", "energy_above_hull_meV_per_atom": 1, "magnetic_order": "none"}, "notes_on_the_results": {"notes": ["As cut, the slab has an electric field inside, from a polar cut or from charge that passes between its sides, and it wasn't relaxed. Another termination of this face needn't have one. Such a field tilts a slab's levels, and makes its energy depend on its thickness. So its figures are unreliable, and none is given as a value.", "The remaining notes are on the crystal's structure and ground state.", "At its size, the gap in r²SCAN is typically 20 to 40% too narrow, by our tests, and can be under half the real one."], "on_the_method": {"known_error": "None applies, since it gives no value."}}, "run_times": {"this_property": ["The learned potential PET-OMat, first guess at the structure, which DFT may not use (16 atoms): 8 s on 4 vCPUs (AMD EPYC).", "The learned potential PET-OMat, screening and relaxations of candidate slabs, 4 runs (at most 128 atoms): from 45 s (1 face) to 3.4 min (7 faces) on 16 vCPUs (AMD EPYC), summing to 7.0 min.", "r²SCAN single point, 15 runs: from 17 s (48 atoms, 9 k-points, cell with vacuum) to 9.6 min (80 atoms, 28 k-points, cell with vacuum) on 16 vCPUs, summing to 34 min.", "r²SCAN single point, 8 runs: from 19 s (16 atoms, 36 k-points) to 2.9 min (16 atoms, 490 k-points) on 4 vCPUs (AMD EPYC), summing to 6.8 min.", "r²SCAN relaxation in a fixed cell, 4 runs (4 k-points, cell with vacuum): from 16 s (32 atoms, 5 steps) to 69 s (80 atoms, 4 steps) on 16 vCPUs (AMD EPYC), summing to 2.4 min.", "r²SCAN single point with band energies, 2 runs (cell with vacuum): 29 s (48 atoms, 9 k-points, bands at 11 k-points) and 2.6 min (80 atoms, 6 k-points, bands at 14 k-points) on 16 vCPUs (AMD EPYC).", "r²SCAN single point with band energies, 2 runs (16 atoms, bands at 1 k-point): 10 s (3×3×3 k-mesh) and 14 s (4×4×4 k-mesh) on 4 vCPUs (AMD EPYC).", "HSE06 single point (16 atoms, 4×4×4 k-mesh): 37 s on 16 vCPUs (AMD EPYC).", "HSE06 single point, 2 runs (4 k-points, cell with vacuum): 7.6 min (32 atoms) and 37 min (48 atoms) on 16 vCPUs (AMD EPYC).", "Together these used 25 vCPU-hours.", "These runs were for 6 cuts of its faces together."]}}